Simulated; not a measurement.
{"formula": "CaTi(SO4)3", "space_group": "R3c", "property": "Seebeck coefficient against doping and temperature", "of": {"carriers": "electrons"}, "method": {"name": "Boltzmann equation at a constant relaxation time, on HSE06's bands with spin–orbit coupling, as our own script fitted them to its levels and r²SCAN's", "program": "The DFT code and BoltzTraP2 26.3.1", "known_error": "In our only tests with gaps over 1 eV in r²SCAN, on three oxides and TiCoSb, whose gaps reach 2.2 eV, it fell short of all 14 measured coefficients, typically by a third."}, "notes": ["BoltzTraP2 interpolated the bands from 16 k-points that symmetry leaves distinct, and misses further points near the edges by about 2 meV.", "Each mass is that of one parabolic band with as many electrons and the same conductivity or Seebeck coefficient.", "The values without an axis are for grains of all orientations side by side.", "While one sign of carrier conducts, the coefficient depends on how the relaxation time changes with energy, and not on its length. The second set of values has scattering in proportion to the density of states, which in doped crystals missed measurements by more, nearly always falling short, and sometimes had the wrong sign.", "Doping only moves the Fermi level in the static crystal's bands, which is crude at 10²¹ per cm³. Phonon drag and polarons are left out, and whether the crystal can be so doped or so heated isn't calculated.", "The remaining notes are on the crystal's structure and ground state.", "The gap in r²SCAN is typically 20 to 30% too narrow, by our tests."], "caution": "Some of these results are doubtful; see the notes after them.", "structure": {"cell": {"a": 8.645, "c": 23.01}, "sites": [["Ca", "6a", 0, 0, -0.0001], ["Ti", "6a", 0, 0, 0.2135], ["S", "18b", 0.0842, 0.3671, 0.282], ["O", "18b", 0.0292, 0.207, 0.5674], ["O", "18b", 0.0299, 0.2696, 0.9712], ["O", "18b", 0.1026, 0.21, 0.2629], ["O", "18b", 0.2201, 0.4518, 0.3302]], "relaxed_in": "r²SCAN", "starting_structure": "a calculated one from the Materials Project"}, "values": {"net_doping_per_cm3": [1e+18, 1e+19, 1e+20, 1e+21], "seebeck_coefficient_microvolt_per_K": {"300 K": [-745, -547, -348, -144], "600 K": [-786, -588, -389, -188], "900 K": [-814, -616, -417, -217]}, "seebeck_coefficient_with_scattering_by_density_of_states_microvolt_per_K": {"300 K": [-707, -509, -312, -120], "600 K": [-770, -572, -373, -174], "900 K": [-807, -608, -410, -211]}, "seebeck_coefficient_by_axis_microvolt_per_K": {"a": {"300 K": [-744, -546, -347, -142], "600 K": [-784, -585, -387, -185], "900 K": [-812, -614, -415, -215]}, "c": {"300 K": [-747, -549, -350, -147], "600 K": [-790, -592, -393, -192], "900 K": [-818, -620, -421, -221]}}, "conductivity_over_relaxation_time_1e18_per_ohm_m_s": {"300 K": [0.0037, 0.037, 0.36, 3.2], "600 K": [0.0019, 0.019, 0.19, 1.6], "900 K": [0.0012, 0.012, 0.12, 1.1]}, "conductivity_over_relaxation_time_by_axis_1e18_per_ohm_m_s": {"a": {"300 K": [0.0034, 0.034, 0.34, 2.9], "600 K": [0.0017, 0.017, 0.17, 1.5], "900 K": [0.0011, 0.011, 0.11, 0.96]}, "c": {"300 K": [0.0042, 0.042, 0.41, 3.6], "600 K": [0.0022, 0.022, 0.22, 1.9], "900 K": [0.0014, 0.014, 0.14, 1.3]}}, "fermi_level_above_the_conduction_band_bottom_eV": {"300 K": [-0.17, -0.11, -0.05, 0.02], "600 K": [-0.4, -0.28, -0.16, -0.04], "900 K": [-0.65, -0.47, -0.29, -0.1]}, "conductivity_mass_in_electron_masses": {"300 K": [7.6, 7.6, 7.7, 8.9], "600 K": [15, 15, 15, 17], "900 K": [24, 24, 24, 27]}, "seebeck_mass_in_electron_masses": {"300 K": [7.0, 7.0, 6.9, 5.7], "600 K": [4.8, 4.8, 4.8, 4.3], "900 K": [4.0, 4.0, 4.0, 3.7]}, "highest_power_factor_over_relaxation_time_1e10_W_per_m_K2_s": {"300 K": 7.4, "600 K": 5.9, "900 K": 5.0}, "doping_at_that_power_factor_per_cm3": {"300 K": 6e+20, "600 K": 9e+20, "900 K": 1e+21}, "seebeck_coefficient_at_that_power_factor_microvolt_per_K": {"300 K": -193, "600 K": -201, "900 K": -217}, "gap_of_these_bands_eV": 4.03}, "ground_state": {"method": "r²SCAN", "program": "dft", "energy_above_hull_meV_per_atom": 0, "magnetic_order": "none"}, "notes_on_the_results": {"notes": ["The electrons are so heavy that they may hop rather than move in bands, which the calculation assumes.", "The bands are r²SCAN's, corrected by a fit to HSE06's own levels at 18 k-points. Near the edges the fit misses a point that is left out of it by about 4 meV, on average.", "The bands have a gap of 4.03 eV, against a gap of 2.81 eV in r²SCAN with spin–orbit coupling.", "Within 0.3 eV of their bottom, the conduction bands have minima at Γ (one valley), at Γ (one valley, 0.02 eV higher), at Γ (one valley, 0.09 eV higher), at a point near k = (0.27, 0, 1.42) (one valley, 0.14 eV higher) and further off at other points. Here k is in the reciprocal axes of the conventional cell. Valleys with a barrier of under 15 meV between them count as one.", "The highest power factor is sought among the dopings of 10¹⁷ to 10²¹ per cm³ that give the coefficient the carriers' own sign, and leave the Fermi level within 0.5 eV of the gap. At 900 K it is still rising at one of those limits."]}, "run_times": {"this_property": ["r²SCAN+SOC single point with band energies, 3 runs (34 atoms, 25 k-points): from 26 s (bands at 4 k-points) to 2.7 min (bands at 16 k-points) on 16 vCPUs, summing to 3.7 min.", "Gaussian-process model of a hybrid's correction to the bands, 2 runs: 1 to 2 s each on 4 vCPUs (Intel Xeon).", "HSE06+SOC single point with band energies, 2 runs (34 atoms, 2×2×2 k-mesh, bands at 7 k-points, light settings): 5.0 to 7.5 min each on 32 vCPUs (Intel Xeon).", "BoltzTraP2, band interpolation and Boltzmann transport (34 atoms, 48 bands, 16 irreducible k-points): 9 s on 4 vCPUs (Intel Xeon).", "BoltzTraP2, band interpolation and search for valleys (34 atoms, 48 bands, 16 irreducible k-points): 3 s on 4 vCPUs (Intel Xeon).", "Together these used 7.7 vCPU-hours."]}}